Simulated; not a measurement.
{"formula": "NaTl2AsCl6", "space_group": "R-3", "property": "electric field gradients and quadrupole couplings", "method": {"name": "r²SCAN+rVV10", "program": "dft", "known_error": "In our tests on 74 crystals, 83 quadrupole couplings of various elements lay typically 10% from the measured ones, and within 25% four times in five, though small ones can be far off."}, "notes": ["The gradients are for atoms at rest. Vzz is the tensor's principal value of largest size. A coupling is the size of eQVzz/h, for the isotope's tabulated quadrupole moment Q (Stone, IAEA, INDC(NDS)-0833, 2021).", "Spin–orbit coupling is left out, which can move the gradients at and beside Tl. In our tests it moved some heavy elements' by next to nothing, and Bi's in Bi₂Se₃ by over half.", "We haven't compared a gradient at Tl with measurement, so the known error doesn't cover it.", "The remaining notes are on the crystal's structure and ground state.", "Without spin–orbit coupling, the gap in r²SCAN+rVV10 of a halide of Tl or Pb is typically about 10% too narrow."], "structure": {"cell": {"a": 7.335, "c": 17.059}, "sites": [["Na", "3a", 0, 0, 0], ["Tl", "6c", 0, 0, 0.2542], ["As", "3b", 0, 0, 0.5], ["Cl", "18f", 0.0206, 0.4465, 0.25]], "relaxed_in": "r²SCAN+rVV10", "starting_structure": "a calculated one from the Alexandria database"}, "values": {"sites": {"Na": {"Vzz_1e21_V_per_m2": 0.24, "asymmetry": 0.0, "isotope": "23Na", "quadrupole_coupling_size_MHz": 0.606, "highest_NQR_line_MHz": 0.303}, "Tl": {"Vzz_1e21_V_per_m2": 4.42, "asymmetry": 0.0}, "As": {"Vzz_1e21_V_per_m2": 0.023, "asymmetry": 0.0, "isotope": "75As", "quadrupole_coupling_size_MHz": 0.169, "highest_NQR_line_MHz": 0.085}, "Cl": {"Vzz_1e21_V_per_m2": 12.3, "asymmetry": 0.02, "Vzz_axis": "towards a neighbouring As", "isotope": "35Cl", "quadrupole_coupling_size_MHz": 24.2, "highest_NQR_line_MHz": 12.1}}}, "ground_state": {"method": "r²SCAN+rVV10", "program": "dft", "energy_above_hull_meV_per_atom": 30, "magnetic_order": "none"}, "notes_on_the_results": {"notes": ["Among the atoms of Cl, Vzz lies along 3 different directions.", "By Löwdin's projections, Cl's p orbital along the axis of Vzz holds 1.67 electrons, and the two across it 1.89 each on average. These counts move charge from anions to cations, so they compare only between sites with like neighbours, and to about 0.03 electron. In our tests such counts followed large changes of a gradient, but not always those of about 10%."]}, "run_times": {"this_property": ["r²SCAN+rVV10 single point with electric field gradients (10 atoms, 162 k-points): 28 s on 4 vCPUs (Intel Xeon).", "r²SCAN+rVV10 single point (10 atoms, 162 k-points): 34 s on 4 vCPUs (Intel Xeon).", "Together these used 4.1 vCPU-minutes."]}}